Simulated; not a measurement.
{"material": "amorphous SiO₂/largely crystalline HfO₂ with an oxide layer of 75% Sc and 25% Mg", "family": "dipole layers between amorphous silica and largely crystalline hafnia", "design": {"dopant": "Mg", "codopant": "Sc", "share": 75}, "added_cations_1e14_per_cm2": {"Mg": 1.81, "Sc": 5.44}, "method": "Learned potentials made this structure. NEP89 quenched the two films, and PET-MAD relaxed them, and then, with every mass set to 25 u, melted the middle of the stack at 5000 K, held it at 3200 K for 4.5 ps, cooled it to 1400 K in 9 ps and then to 100 K, and relaxed it. r²SCAN at 500 eV (PAW, Γ point, dipole correction) then relaxed it for up to 12 steps, towards 0.12 eV/Å. Atoms tagged 0 stayed where the potentials put them, and those tagged 2 moved as one body. The undoped stacks' and crystalline oxides' values were calculated beforehand in the DFT code, with the same PAW files. A threshold shift is the vacuum step of a blank, which is the same stack with a layer of HfO₂, less this stack's.", "check_against_measurements": "This method missed its check: for six elements, differences between mean shifts were 0.32 V off, where 0.25 was allowed and predicting no change gives 0.44. That supports a large change's direction, and not its size. The other quantities are unchecked. Measured with Sc alone, in other stacks: −0.05 V for a whole film of its oxide, with fixed charge taken out (Adachi et al., ECS Transactions 11(4), 157, 2007).", "limits": "There is no silicon channel, gate metal or fixed charge, and the layer was put at the interface by hand. The potentials have no explicit long-range electrostatics. PET-MAD's energies favour large dipoles more than r²SCAN's do, so it probably exaggerates differences between layers. The slab's free faces can set its gap. The melt's height is fixed by an assumed volume for each oxide, which the added thickness mostly repeats.", "note": "This is one small glass. Its step scatters from glass to glass by 0.6 to 1.2 V, depending on the layer, so only the mean of many is a prediction. A state's shares are as the DFT code divides it among the atoms, and another division would give other shares.", "zero_of_the_shifts": "The blank only adds HfO₂ to HfO₂, which should shift nothing, yet its vacuum step lies 0.26 ± 0.05 V from that of the stack with no layer, for an unknown cause. So the zero of these shifts is unsure by about that much, and those from the blank were mostly more negative than the measured ones. This layer's mean shift is negative from the blank and positive from the stack with no layer, so the calculation doesn't show which way it moves a threshold.", "threshold_shift_of_all_cells_V": {"mean": -0.183, "standard_error": 0.07, "cells": 128, "mean_from_the_stack_with_no_layer": 0.082}, "r2SCAN": {"vacuum_step_hafnia_less_silica_eV": -1.546, "slab_gap_eV": 4.228, "highest_filled_state_shares": {"O": 0.95, "Si": 0.03, "Hf": 0.0, "Sc": 0.0, "Mg": 0.01}, "lowest_empty_state_shares": {"O": 0.41, "Si": 0.0, "Hf": 0.52, "Sc": 0.07, "Mg": 0.0}, "threshold_shift_V": 0.444, "largest_force_left_eV_per_angstrom": 0.082, "dopants": {"Mg": {"effective_coordination_number": 3.72, "oxygen_bond_angstrom": 2.035, "share_of_its_oxygens_on_Si": 0.78, "share_of_its_oxygens_on_Hf": 0.33}, "Sc": {"effective_coordination_number": 4.67, "oxygen_bond_angstrom": 2.069, "share_of_its_oxygens_on_Si": 0.42, "share_of_its_oxygens_on_Hf": 0.62}}, "Si_O_Si_bridges": 40, "oxygens_on_one_Si": 16, "O_O_bonds": 0}, "structure_from_the_learned_potentials": {"cell_angstrom": [10.5, 10.5, 28.0], "elements": "O Si O Si O O Si Si O Si O Si O O O O Si O O O O Si Si O O O Si O O O O O Si O O O O Si O O O O Si O O Si Si Si O O O Si O O Si O O O O O O Si Si O O O O O Si Si Si Si O O O O O Hf O Hf O Hf O O O O Hf O O O Hf O O O Hf Hf O O O O O Hf O O O Hf O O O O O Hf Hf Hf Hf Hf Hf O O Hf O O O O Hf Hf O Hf O O Hf O Hf O O O O Hf Hf Hf O O O O O Sc Sc O O O Mg O Mg Sc Sc O O O Sc O O Sc O", "tags": "1100011110000011101010000110011010101000100101000000110010011111111111001212111211112212122112111112212212221221121221222122121222221111221212111111111111111111111", "positions_angstrom": [[3.302, 9.794, 12.658], [7.405, 3.076, 10.931], [5.775, 4.204, 5.269], [0.482, 7.724, 5.913], [7.397, 4.171, 7.279], [2.763, 3.515, 9.605], [7.189, 0.152, 11.43], [0.28, 5.008, 14.939], [6.166, 3.549, 11.834], [7.151, 4.893, 5.832], [1.87, 5.605, 8.148], [2.647, 4.184, 8.158], [4.549, 8.046, 6.17], [10.038, 4.964, 7.144], [7.031, 2.677, 9.393], [7.447, 5.35, 9.859], [6.295, 6.494, 9.59], [0.224, 9.252, 5.368], [7.394, 7.743, 9.521], [6.677, 8.81, 7.283], [7.909, 1.634, 11.666], [1.114, 0.074, 5.821], [10.056, 5.0, 5.513], [2.691, 8.866, 8.074], [0.391, 0.531, 7.189], [2.578, 3.979, 12.078], [2.412, 2.807, 11.006], [0.072, 7.45, 7.488], [1.223, 1.496, 5.04], [10.13, 5.742, 9.617], [0.967, 2.076, 11.195], [8.544, 4.627, 5.008], [2.638, 9.265, 9.624], [0.797, 4.043, 5.032], [5.651, 0.375, 11.904], [3.434, 2.932, 5.324], [7.202, 10.185, 9.862], [5.918, 7.465, 6.802], [4.088, 4.281, 7.423], [10.306, 6.548, 5.03], [10.211, 10.128, 11.479], [8.363, 1.619, 7.374], [0.286, 5.98, 8.169], [8.803, 3.95, 11.286], [2.669, 10.062, 5.874], [0.466, 0.699, 15.343], [9.507, 0.617, 7.996], [7.537, 9.067, 8.629], [5.611, 6.534, 8.094], [2.092, 7.518, 5.861], [8.942, 9.605, 8.101], [4.738, 3.371, 6.226], [2.278, 8.157, 10.788], [9.828, 1.248, 9.434], [7.131, 2.637, 7.764], [1.788, 3.089, 7.286], [9.014, 6.679, 11.742], [5.706, 2.26, 6.997], [6.842, 6.506, 5.864], [1.05, 8.235, 13.144], [4.085, 9.846, 10.094], [0.381, 0.699, 10.526], [2.516, 8.27, 12.433], [5.158, 6.422, 10.667], [3.486, 1.634, 11.337], [7.775, 9.684, 12.616], [7.685, 3.9, 14.396], [1.612, 10.496, 9.735], [4.135, 0.176, 11.479], [8.873, 5.513, 10.657], [1.808, 2.898, 5.648], [3.081, 8.616, 6.508], [5.631, 7.853, 18.333], [2.068, 9.03, 22.988], [5.704, 10.066, 14.758], [5.568, 9.028, 22.984], [7.012, 7.928, 15.597], [0.429, 7.416, 19.01], [0.362, 3.758, 13.952], [3.819, 2.63, 22.55], [0.564, 3.334, 18.704], [3.992, 1.16, 18.63], [9.529, 6.037, 14.869], [5.589, 5.416, 19.292], [3.821, 4.1, 21.159], [7.32, 4.098, 21.168], [9.3, 4.166, 17.9], [2.077, 6.587, 22.932], [2.251, 8.254, 18.996], [0.318, 4.103, 21.171], [7.318, 2.626, 22.554], [1.542, 6.088, 14.83], [5.564, 0.047, 19.328], [9.068, 6.586, 22.939], [3.754, 7.004, 18.933], [0.24, 1.337, 18.797], [5.85, 2.321, 18.113], [8.95, 7.976, 18.926], [1.945, 5.664, 19.268], [2.072, 3.778, 22.98], [7.322, 1.373, 20.968], [3.71, 5.967, 15.143], [3.826, 6.628, 20.973], [0.31, 1.377, 20.973], [0.404, 7.134, 17.099], [5.571, 5.217, 21.456], [0.316, 9.348, 21.174], [7.321, 6.626, 20.977], [4.018, 7.878, 15.795], [3.817, 9.348, 21.167], [9.066, 3.777, 22.988], [0.404, 7.828, 15.203], [2.047, 4.329, 17.638], [3.82, 7.879, 22.56], [5.464, 8.959, 16.549], [0.318, 7.881, 22.567], [9.068, 5.218, 21.463], [2.075, 0.567, 19.218], [5.569, 1.334, 22.92], [7.318, 7.878, 22.564], [3.817, 1.373, 20.968], [9.134, 0.196, 19.333], [7.32, 9.345, 21.169], [5.57, 6.584, 22.933], [7.741, 9.806, 14.809], [0.317, 2.63, 22.558], [3.603, 5.744, 17.378], [5.569, 10.462, 21.45], [0.32, 6.629, 20.982], [9.066, 9.029, 22.992], [2.067, 10.465, 21.456], [5.566, 3.776, 22.98], [7.42, 6.794, 18.879], [4.341, 2.086, 14.245], [3.448, 3.082, 18.21], [9.122, 5.427, 19.394], [2.066, 1.338, 22.924], [9.066, 10.466, 21.457], [7.303, 0.905, 18.564], [2.071, 5.219, 21.458], [0.232, 4.425, 16.486], [9.064, 1.335, 22.931], [0.973, 9.664, 15.57], [8.599, 2.428, 18.198], [9.463, 0.896, 14.618], [5.799, 3.476, 13.786], [5.265, 4.211, 17.683], [0.378, 1.296, 16.842], [2.763, 4.107, 15.717], [4.096, 0.114, 16.878], [3.989, 5.549, 11.879], [4.347, 4.798, 13.641], [9.159, 2.793, 13.505], [2.567, 3.163, 13.994], [7.476, 5.786, 15.326], [1.783, 1.338, 14.567], [7.725, 5.419, 17.306], [3.407, 7.094, 13.053], [3.763, 0.341, 14.795], [7.309, 10.322, 16.857], [9.251, 8.57, 14.38], [9.564, 8.496, 12.35], [5.567, 5.078, 15.804]]}, "structure_after_r2SCAN": {"cell_angstrom": [10.5, 10.5, 28.0], "elements": "O Si O Si O O Si Si O Si O Si O O O O Si O O O O Si Si O O O Si O O O O O Si O O O O Si O O O O Si O O Si Si Si O O O Si O O Si O O O O O O Si Si O O O O O Si Si Si Si O O O O O Hf O Hf O Hf O O O O Hf O O O Hf O O O Hf Hf O O O O O Hf O O O Hf O O O O O Hf Hf Hf Hf Hf Hf O O Hf O O O O Hf Hf O Hf O O Hf O Hf O O O O Hf Hf Hf O O O O O Sc Sc O O O Mg O Mg Sc Sc O O O Sc O O Sc O", "tags": "1100011110000011101010000110011010101000100101000000110010011111111111001212111211112212122112111112212212221221121221222122121222221111221212111111111111111111111", "positions_angstrom": [[3.429, 9.832, 12.593], [7.454, 3.081, 10.906], [5.775, 4.204, 5.269], [0.482, 7.724, 5.913], [7.397, 4.171, 7.279], [2.826, 3.476, 9.569], [7.246, 0.18, 11.386], [0.475, 5.045, 14.76], [6.238, 3.58, 11.805], [7.151, 4.893, 5.832], [1.87, 5.605, 8.148], [2.647, 4.184, 8.158], [4.549, 8.046, 6.17], [10.038, 4.964, 7.144], [7.039, 2.675, 9.386], [7.48, 5.35, 9.842], [6.336, 6.499, 9.57], [0.224, 9.252, 5.368], [7.44, 7.736, 9.505], [6.677, 8.81, 7.283], [7.988, 1.643, 11.618], [1.114, 0.074, 5.821], [10.056, 5.0, 5.513], [2.691, 8.866, 8.074], [0.391, 0.531, 7.189], [2.585, 4.073, 11.99], [2.427, 2.85, 10.984], [0.072, 7.45, 7.488], [1.223, 1.496, 5.04], [10.156, 5.762, 9.625], [0.98, 2.126, 11.169], [8.544, 4.627, 5.008], [2.709, 9.358, 9.584], [0.797, 4.043, 5.032], [5.72, 0.455, 11.86], [3.434, 2.932, 5.324], [7.202, 10.197, 9.829], [5.918, 7.465, 6.802], [4.088, 4.281, 7.423], [10.306, 6.548, 5.03], [10.311, 10.144, 11.435], [8.363, 1.619, 7.374], [0.286, 5.98, 8.169], [8.866, 3.945, 11.243], [2.669, 10.062, 5.874], [0.654, 0.746, 15.18], [9.507, 0.617, 7.996], [7.537, 9.067, 8.629], [5.611, 6.534, 8.094], [2.092, 7.518, 5.861], [8.942, 9.605, 8.101], [4.738, 3.371, 6.226], [2.41, 8.226, 10.73], [9.842, 1.265, 9.422], [7.131, 2.637, 7.764], [1.788, 3.089, 7.286], [9.021, 6.667, 11.749], [5.706, 2.26, 6.997], [6.842, 6.506, 5.864], [1.179, 8.269, 13.04], [4.147, 9.996, 10.008], [0.43, 0.742, 10.487], [2.653, 8.327, 12.361], [5.215, 6.466, 10.656], [3.501, 1.703, 11.418], [7.868, 9.684, 12.518], [7.897, 3.972, 14.254], [1.677, 10.583, 9.69], [4.208, 0.262, 11.428], [8.899, 5.515, 10.65], [1.808, 2.898, 5.648], [3.081, 8.616, 6.508], [5.869, 7.965, 18.192], [2.329, 9.172, 22.776], [5.905, 10.139, 14.625], [5.829, 9.17, 22.772], [7.2, 7.995, 15.487], [0.668, 7.504, 18.802], [0.536, 3.773, 13.808], [4.08, 2.773, 22.338], [0.778, 3.457, 18.531], [4.229, 1.284, 18.444], [9.732, 6.085, 14.703], [5.838, 5.519, 19.086], [4.082, 4.242, 20.947], [7.581, 4.241, 20.956], [9.517, 4.282, 17.699], [2.338, 6.73, 22.72], [2.488, 8.351, 18.764], [0.579, 4.245, 20.959], [7.579, 2.768, 22.342], [1.731, 6.124, 14.638], [5.81, 0.173, 19.133], [9.329, 6.728, 22.727], [3.993, 7.105, 18.717], [0.485, 1.47, 18.595], [6.072, 2.424, 17.903], [9.2, 8.093, 18.648], [2.219, 5.77, 19.091], [2.333, 3.921, 22.768], [7.583, 1.516, 20.756], [3.879, 6.047, 14.975], [4.088, 6.771, 20.762], [0.572, 1.519, 20.761], [0.691, 7.08, 16.927], [5.832, 5.36, 21.244], [0.577, 9.491, 20.962], [7.582, 6.769, 20.765], [4.212, 7.964, 15.684], [4.078, 9.491, 20.955], [9.327, 3.92, 22.776], [0.58, 7.859, 15.054], [2.256, 4.437, 17.467], [4.081, 8.022, 22.348], [5.667, 9.043, 16.411], [0.579, 8.024, 22.355], [9.329, 5.361, 21.252], [2.314, 0.683, 19.027], [5.831, 1.477, 22.708], [7.58, 8.021, 22.352], [4.078, 1.516, 20.756], [9.386, 0.323, 19.126], [7.582, 9.488, 20.958], [5.831, 6.727, 22.721], [7.941, 9.878, 14.692], [0.578, 2.773, 22.346], [3.849, 5.821, 17.177], [5.83, 10.604, 21.239], [0.581, 6.772, 20.77], [9.327, 9.172, 22.78], [2.328, 10.608, 21.245], [5.827, 3.919, 22.768], [7.671, 6.911, 18.659], [4.54, 2.168, 14.21], [3.667, 3.196, 18.031], [9.384, 5.569, 19.182], [2.328, 1.481, 22.712], [9.328, 10.608, 21.246], [7.547, 1.025, 18.374], [2.332, 5.361, 21.246], [0.44, 4.467, 16.297], [9.326, 1.478, 22.719], [1.085, 9.701, 15.488], [8.814, 2.553, 17.999], [9.649, 0.935, 14.467], [5.953, 3.586, 13.779], [5.482, 4.311, 17.486], [0.616, 1.435, 16.642], [2.954, 4.175, 15.569], [4.303, 0.198, 16.731], [4.016, 5.573, 11.785], [4.43, 4.815, 13.498], [9.328, 2.854, 13.328], [2.752, 3.193, 13.874], [7.689, 5.876, 15.125], [1.976, 1.329, 14.38], [7.942, 5.523, 17.106], [3.558, 7.164, 12.98], [3.978, 0.406, 14.686], [7.526, 10.418, 16.701], [9.408, 8.598, 14.266], [9.657, 8.502, 12.257], [5.782, 5.109, 15.564]]}, "run_times": ["melt and quench of 2 cells with the learned potential PET-MAD, 64 runs (163 atoms): 2,967 to 6,470 s each on 4 vCPUs (AMD EPYC, Intel Xeon).", "r²SCAN relaxation, 128 runs (163 atoms): 99 to 826 s each on 16 vCPUs (AMD EPYC, Intel Xeon).", "HSE06 single point, 4 runs (163 atoms): 669 to 952 s each on 16 vCPUs (Intel Xeon)."]}